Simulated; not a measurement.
{"formula": "PbSnO3", "space_group": "Fd-3m", "property": "Bader charges", "method": {"name": "r²SCAN, with Bader's analysis of the density", "program": "our DFT code", "known_error": "In our tests on over 100 crystals, our DFT code's and VASP's mean charges of an element differed by 0.01 e in the median, and by about 0.3 e at most, in perchlorates, where our DFT code's match a calculation with all the electrons."}, "notes": ["A Bader charge is not an oxidation state: in a salt it's usually smaller, and in an alloy it also counts how the atoms share the space.", "Our own script averages the atoms' charges, and gives any maximum of the density on a bond between two like atoms of a non-metal or metalloid to those atoms.", "Electrons between the atoms, as in an electride, count as an atom's unless the density has a maximum there.", "The values leave out spin–orbit coupling.", "The remaining notes are on the crystal's structure and ground state.", "A real form can lie above another if it is made at high pressure or temperature. DFT can also misrank two forms, as r²SCAN puts rutile above anatase, and hcp Co above bcc."], "caution": "The crystal's structure or ground state is in some doubt; see the notes after the results.", "structure": {"origin_choice": 2, "cell": {"a": 10.621}, "sites": [["Pb", "16c", 0, 0, 0], ["Sn", "16d", 0.5, 0.5, 0.5], ["O", "48f", 0.42, 0.125, 0.125]], "relaxed_in": "r²SCAN", "starting_structure": "a calculated one from the Materials Project"}, "values": {"mean_charges_e": {"Pb": 1.29, "Sn": 2.58, "O": -1.29}, "mean_basin_volumes_Å3": {"Pb": 24.0, "Sn": 10.0, "O": 13.6}}, "ground_state": {"method": "r²SCAN", "program": "our DFT code", "energy_above_hull_meV_per_atom": 179, "magnetic_order": "none"}, "notes_on_the_results": {"notes": ["The remaining notes are on the crystal's structure and ground state.", "Another structure of this formula, one from OQMD in space group R-3, lies 159 meV per atom below the crystal."]}, "run_times": {"this_property": ["Our DFT code, r²SCAN single point with Bader charges (20 atoms, 7×7×7 k-mesh): 15 s on 4 vCPUs (AMD EPYC)."]}}